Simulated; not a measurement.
{"formula": "LiInMo3O8", "space_group": "P3m1", "property": "spin–orbit splittings at the band edges", "method": {"name": "r²SCAN with spin–orbit coupling", "program": "our DFT code", "known_error": "In our tests on 11 semiconductors with no atom heavier than tellurium, r²SCAN's split-off energies were typically 5% under the measured ones (in Carrier and Wei, arXiv:cond-mat/0403409), while its gaps are usually too narrow, and its spin splittings have had only one test against measurement (Sakano et al., arXiv:1205.3005)."}, "notes": ["The bands, and so the gap, were made self-consistent with spin–orbit coupling, with no atom moved.", "The remaining notes are on the crystal's structure and ground state.", "In r²SCAN+U, our DFT code puts Mo₂O₃, of which our lists have no measured sample, 0.2 eV per Mo below a mixture of Mo and MoO₂, with the metal at its fitted energy. VASP, whose U acts on other orbitals, puts it 0.1 eV above. So the energy of a reaction in which trivalent Mo changes its valence is unsure by a few tenths of an eV per Mo, which can bear on the energy above the hull.", "A U works against bonds between atoms of Mo or W, and favours moments in their place. There are such bonds in this crystal, whose energy above the hull may therefore be much too high, unless the competing phases have them too.", "In our tests on oxides, the gap in r²SCAN with a U missed measured ones by 0.5 eV on average, and was about as often too wide as too narrow."], "values": {"r²SCAN_gap_without_the_coupling_eV": 1.73, "r²SCAN_gap_with_the_coupling_eV": 1.73, "valence_top_at": "M", "conduction_bottom_at": "M", "valence_spin_splitting_meV": 0, "valence_spin_splitting_coefficient_α_eV_Å": "under 0.05", "conduction_spin_splitting_meV": 0, "conduction_spin_splitting_coefficient_α_eV_Å": "under 0.05"}, "structure": {"cell": {"a": 5.746, "c": 5.012}, "sites": [["Li", "1a", 0, 0, 0], ["In", "1b", "1/3", "2/3", 0.0326], ["Mo", "3d", 0.8131, 0.1869, 0.5546], ["O", "1a", 0, 0, 0.3607], ["O", "1c", "2/3", "1/3", 0.8363], ["O", "3d", 0.1585, 0.8415, 0.7795], ["O", "3d", 0.5004, 0.4996, 0.3175]], "relaxed_in": "r²SCAN+U (U = 2.7 eV on Mo)", "starting_structure": "a calculated one from the Materials Project"}, "ground_state": {"method": "r²SCAN+U", "program": "our DFT code", "energy_above_hull_meV_per_atom": 72, "magnetic_order": "none"}, "notes_on_the_results": {"notes": ["Without the coupling, neither edge is a threefold level that lies clear of the other bands, so no split-off energy is given.", "Spins at the valence edge: the band's two branches lie within 1 meV of each other. Near M they have no splitting that is linear in k, or one with a coefficient under 0.05 eV Å. The fit gives about 0.027, which is too small to be resolved here.", "Spins at the conduction edge: the band's two branches lie within 1 meV of each other. Near M they have no splitting that is linear in k, or one with a coefficient under 0.05 eV Å. The fit gives about 0.030, which is too small to be resolved here."]}, "run_times": {"this_property": ["Our DFT code, r²SCAN single point, 2 runs (13 atoms): 7 s (80 k-points) and 16 s (384 k-points) on 4 vCPUs (AMD EPYC).", "Our DFT code, r²SCAN single point with band energies, 3 runs (13 atoms, 80 k-points): from 6 s (bands at 15 k-points) to 18 s (bands at 78 k-points) on 4 vCPUs (AMD EPYC), summing to 33 s.", "Our DFT code, r²SCAN+SOC single point with band energies (13 atoms, 80 k-points, with a search for the band edges over many further k-points): 19 s on 16 vCPUs (AMD EPYC).", "Together these used 8.8 vCPU-minutes."]}}